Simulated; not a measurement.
{"formula": "C20H22O4", "space_group": "C2", "property": "spin–orbit splittings at the band edges", "method": {"name": "r²SCAN with spin–orbit coupling", "program": "dft", "known_error": "In our tests on 11 semiconductors with no atom heavier than tellurium, r²SCAN's split-off energies were typically 5% under the measured ones (in Carrier and Wei, arXiv:cond-mat/0403409), while its gaps are usually too narrow, and its spin splittings have had only one test against measurement (Sakano et al., arXiv:1205.3005)."}, "notes": ["The bands, and so the gap, were made self-consistent with spin–orbit coupling, with no atom moved.", "Coordinates of k are in the reciprocal axes of the conventional cell."], "caution": "The crystal's structure or ground state is in some doubt; see the notes after the results.", "structure": {"cell": {"a": 10.099, "b": 6.339, "c": 12.693, "beta": 92.92}, "sites": [["C", "4c", 0.0508, 0, 0.0431], ["C", "4c", 0.0505, 0.6147, 0.683], ["C", "4c", 0.0749, 0.1704, 0.1041], ["C", "4c", 0.1178, 0.2405, 0.655], ["C", "4c", 0.1384, 0.8125, 0.0601], ["C", "4c", 0.1694, 0.4638, 0.6768], ["C", "4c", 0.1778, 0.1725, 0.1904], ["C", "4c", 0.2252, 0.8056, 0.1562], ["C", "4c", 0.2448, 0.9712, 0.2216], ["C", "4c", 0.2538, 0.5292, 0.5845], ["H", "4c", 0.0121, 0.599, 0.3896], ["H", "4c", -0.0101, 0.5737, 0.7487], ["H", "4c", 0.0198, 0.3166, 0.0925], ["H", "4c", 0.0585, 0.2396, 0.5806], ["H", "4c", 0.0545, 0.1855, 0.7165], ["H", "4c", 0.0825, 0.778, 0.691], ["H", "4c", 0.1607, 0.9249, 0.4217], ["H", "4c", 0.1985, 0.1275, 0.649], ["H", "4c", 0.1933, 0.5173, 0.511], ["H", "4c", 0.2113, 0.1911, 0.407], ["H", "4c", 0.2269, 0.1548, 0.8297], ["O", "4c", 0.1405, 0.6709, 0.9945], ["O", "4c", 0.203, 0.3394, 0.2358]], "relaxed_in": "r²SCAN+rVV10", "starting_structure": "a measured one from the Crystallography Open Database"}, "values": {"r²SCAN_gap_without_the_coupling_eV": 1.63, "r²SCAN_gap_with_the_coupling_eV": 1.63, "valence_top_at": "near k = (0.42, 0.5, 0.17)", "conduction_bottom_at": "near k = (0, 0.67, 0.5)", "valence_spin_splitting_meV": 0, "valence_spin_splitting_coefficient_α_eV_Å": "under 0.05", "conduction_spin_splitting_meV": 0}, "ground_state": {"method": "r²SCAN+rVV10", "program": "dft", "energy_above_hull_meV_per_atom": 205, "magnetic_order": "none"}, "notes_on_the_results": {"notes": ["Without the coupling, neither edge is a threefold level that lies clear of the other bands, so no split-off energy is given.", "Spins at the valence edge: the band's two branches lie within 1 meV of each other. Near the zone-boundary point k = (0.5, 0.5, 0) they have no splitting that is linear in k, or one with a coefficient under 0.05 eV Å.", "Spins at the conduction edge: the band's two branches lie within 1 meV of each other. The edge is a valley away from the k-points at which time reversal makes them meet, so it has no linear coefficient.", "The remaining notes are on the crystal's structure and ground state.", "Its volume ends 7% smaller than in the measured structure from which it began. The calculation leaves out thermal and zero-point expansion.", "In our tests on crystals of molecules, so narrow a gap in r²SCAN+rVV10 was typically 25 to 40% narrower than HSE06's, which may itself be too narrow."]}, "run_times": {"this_property": ["r²SCAN single point (46 atoms, 24 k-points): 31 s on 4 vCPUs (Intel Xeon).", "r²SCAN single point (46 atoms, 96 k-points): 13 s on 16 vCPUs (AMD EPYC).", "r²SCAN single point with band energies, 3 runs (46 atoms, 24 k-points): from 6 s (bands at 17 k-points) to 22 s (bands at 35 k-points) on 16 vCPUs, summing to 49 s.", "r²SCAN+SOC single point with band energies (46 atoms, 24 k-points, with a search for the band edges over many further k-points): 1.9 min on 16 vCPUs (Intel Xeon).", "Together these used 49 vCPU-minutes."]}}